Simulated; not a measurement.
{"material": "In₀.₀₆₂₅Al₀.₂₅Ga₀.₆₈₇₅N/GaN on GaN(0001)", "family": "junctions of wurtzite nitrides and oxides", "design": {"substrate": "GaN", "face": "0001", "first": "In0.0625Al0.25Ga0.6875N", "second": "GaN"}, "junction": "In₀.₀₆₂₅Al₀.₂₅Ga₀.₆₈₇₅N/GaN on GaN(0001)", "substrate": "GaN", "face": "0001", "method": "VASP. Each layer is strained to the substrate's lattice and relaxed in r²SCAN+rVV10. Its band edges are HSE06's, plus the shift that spin–orbit coupling gives the valence edge in r²SCAN. A superlattice of the two, relaxed in r²SCAN, lines them up. An alloy's conduction edge is the centre of its lowest unfolded valley.", "check_against_measurements": {"summary": "Against ten measured wurtzite junctions, all with GaN or ZnO as one side, changes in the barrier for holes were worse than predicting none. That comes from ScAlN on GaN, which missed a second-hand value (Jin et al., 2020, as quoted by Lonergan et al., 2026) by 0.79 eV. Our DFT code gives the same barrier within 0.01, and the cause is unchecked. Scandium was left out of these rules after that was seen. The other nine missed by 0.07 on average, where their measured barriers average only 0.11 and none is over 0.25, so they miss the bar too. Of four barriers for electrons, two came out at about half the measured value, and one at over twice it. Larger barriers are unchecked, and the gaps weren't scored.", "properties": {"barrier for electrons": {"bar": "missed, with only four measured junctions against the six needed, which were 0.18 eV off on barriers that average 0.33", "least_change_taken_as_resolved": "0.35 eV"}, "barrier for holes": {"bar": "missed, with an error in a change of 0.25 eV, or 0.09 without one junction with scandium, where predicting no change has 0.17 and the bar is half of that", "least_change_taken_as_resolved": "0.35 eV"}}, "failed": {"barrier for holes, counting one junction with scandium, which was then left out of the family": "an error in a change of 0.25 eV, against a bar of 0.09 and 0.17 for predicting no change"}}, "limits": "The atoms are at rest and the interfaces abrupt. Each layer is taken as coherent and uniform, whether or not it could be grown so. This method's gaps are mostly too small, by up to about 0.3 eV in cubic III–V compounds, 0.5 in cubic II–VI ones and 0.9 in ZnO, so it can close a narrow gap that is really open. On this polar face the layers' polarisation gives them fields. The barriers are the steps at the interfaces, without those. An alloy's small cell can split its top valence bands without any strain, which lifts its valence edge. The small cell also mixes the valleys, so the conduction edge can lie 0.3 eV above the cell's lowest level, and is then uncertain by about 0.1. The line-up is the mean over two cuts of the alloy's cell, of which the first is shown.", "definition": "A barrier is the step in energy that a carrier meets in passing from the first layer into the second, as the mean of the superlattice's two interfaces. For electrons it is the second layer's conduction edge less the first's, and for holes the first layer's valence edge less the second's.", "barriers_eV": {"HSE06": {"electrons": -0.107, "holes": -0.143}, "HSE06 with spin–orbit coupling": {"electrons": -0.107, "holes": -0.144}}, "alignment_as_calculated": "of type I, with both carriers in the second layer, though its smaller barrier is near enough to zero for the method's error to change the type", "fields_along_0001_in_the_superlattices_layers_MV_per_cm": [0.2, -0.5], "first_layer": {"material": "In0.0625Al0.25Ga0.6875N", "cell": "one special quasirandom structure of 32 atoms", "unstrained_a_by_Vegards_law_A": 3.184, "mean_strain_in_plane_percent": -0.06, "strain_along_growth_axis_percent": 0.21, "mean_tensile_stress_in_plane_GPa": -0.1, "mean_bond_lengths_A": {"Al–N": 1.899, "Ga–N": 1.951, "In–N": 2.093}, "band_gap_eV": {"HSE06": 3.474, "HSE06 with spin–orbit coupling": 3.473}, "HSE06_valleys_above_conduction_edge_eV": {"Γ": [0.0], "U": [1.99, 1.99, 1.99], "K": [2.71], "M": [2.88, 2.92, 2.88]}, "r2SCAN_splitting_of_top_two_valence_bands_by_strain_and_the_cells_low_symmetry_eV": 0.025, "structure_before_relaxing": {"cell_A": [[6.364, 0.0, 0.0], [-3.182, 5.511, 0.0], [0.0, 0.0, 10.328]], "symbols": ["Al", "N", "Ga", "N", "Ga", "N", "In", "N", "Ga", "N", "Ga", "N", "Al", "N", "Ga", "N", "Ga", "N", "Ga", "N", "Ga", "N", "Al", "N", "Ga", "N", "Ga", "N", "Al", "N", "Ga", "N"], "positions_A": [[0.0, 1.837, 1.291], [0.0, 1.837, 3.227], [1.591, 0.919, 3.873], [1.591, 0.919, 0.645], [0.0, 1.837, 6.455], [0.0, 1.837, 8.391], [1.591, 0.919, 9.037], [1.591, 0.919, 5.809], [-1.591, 4.593, 1.291], [-1.591, 4.593, 3.227], [0.0, 3.674, 3.873], [0.0, 3.674, 0.645], [-1.591, 4.593, 6.455], [-1.591, 4.593, 8.391], [0.0, 3.674, 9.037], [0.0, 3.674, 5.809], [3.182, 1.837, 1.291], [3.182, 1.837, 3.227], [4.773, 0.919, 3.873], [4.773, 0.919, 0.645], [3.182, 1.837, 6.455], [3.182, 1.837, 8.391], [4.773, 0.919, 9.037], [4.773, 0.919, 5.809], [1.591, 4.593, 1.291], [1.591, 4.593, 3.227], [3.182, 3.674, 3.873], [3.182, 3.674, 0.645], [1.591, 4.593, 6.455], [1.591, 4.593, 8.391], [3.182, 3.674, 9.037], [3.182, 3.674, 5.809]]}, "structure_after_relaxing": {"cell_A": [[6.364, 0.0, 0.0], [-3.182, 5.511, 0.0], [0.0, 0.0, 10.346]], "symbols": ["Al", "N", "Ga", "N", "Ga", "N", "In", "N", "Ga", "N", "Ga", "N", "Al", "N", "Ga", "N", "Ga", "N", "Ga", "N", "Ga", "N", "Al", "N", "Ga", "N", "Ga", "N", "Al", "N", "Ga", "N"], "positions_A": [[-0.018, 1.843, 1.314], [-0.015, 1.848, 3.212], [1.581, 0.926, 3.873], [1.557, 0.937, 0.837], [-0.017, 1.845, 6.441], [-0.126, 1.868, 8.373], [1.59, 0.908, 9.066], [1.588, 0.882, 5.846], [-1.589, 4.574, 1.331], [-1.594, 4.584, 3.274], [0.008, 3.676, 3.888], [-0.003, 3.634, 0.659], [-1.589, 4.574, 6.419], [-1.586, 4.482, 8.292], [-0.008, 3.67, 9.029], [0.013, 3.716, 5.845], [3.204, 1.845, 1.316], [3.189, 1.846, 3.267], [4.776, 0.913, 3.88], [4.811, 0.942, 0.61], [3.199, 1.841, 6.439], [3.311, 1.864, 8.378], [4.777, 0.924, 9.034], [4.775, 0.867, 5.821], [1.592, 4.599, 1.266], [1.59, 4.595, 3.22], [3.169, 3.682, 3.9], [3.188, 3.676, 0.634], [1.589, 4.595, 6.466], [1.589, 4.636, 8.384], [3.192, 3.674, 9.014], [3.169, 3.718, 5.855]]}}, "second_layer": {"material": "GaN", "cell": "four atoms", "unstrained_a_by_Vegards_law_A": 3.182, "mean_strain_in_plane_percent": 0.0, "strain_along_growth_axis_percent": -0.0, "mean_tensile_stress_in_plane_GPa": 0.0, "mean_bond_lengths_A": {"Ga–N": 1.947}, "band_gap_eV": {"HSE06": 3.224, "HSE06 with spin–orbit coupling": 3.223}, "HSE06_valleys_above_conduction_edge_eV": {"Γ": [-0.0], "U": [2.18, 2.18, 2.18], "K": [3.11], "M": [3.15, 3.15, 3.15]}, "r2SCAN_splitting_of_top_two_valence_bands_eV": 0.004, "structure_before_relaxing": {"cell_A": [[3.182, 0.0, 0.0], [-1.591, 2.756, 0.0], [0.0, 0.0, 5.181]], "symbols": ["Ga", "N", "Ga", "N"], "positions_A": [[0.0, 1.837, 1.295], [0.0, 1.837, 3.238], [1.591, 0.919, 3.886], [1.591, 0.919, 0.648]]}, "structure_after_relaxing": {"cell_A": [[3.182, 0.0, 0.0], [-1.591, 2.756, 0.0], [0.0, 0.0, 5.181]], "symbols": ["Ga", "N", "Ga", "N"], "positions_A": [[0.0, 1.837, 1.291], [0.0, 1.837, 3.243], [1.591, 0.919, 3.881], [1.591, 0.919, 0.652]]}}, "superlattice_before_relaxing": {"cell_A": [[6.364, 0.0, 0.0], [-3.182, 5.511, 0.0], [0.0, 0.0, 31.061]], "symbols": ["Al", "N", "Ga", "N", "Ga", "N", "In", "N", "Ga", "N", "Ga", "N", "Al", "N", "Ga", "N", "Ga", "N", "Ga", "N", "Ga", "N", "Al", "N", "Ga", "N", "Ga", "N", "Al", "N", "Ga", "N", "Al", "N", "Ga", "N", "Ga", "N", "Ga", "N", "Ga", "N", "Ga", "N", "Ga", "N", "Ga", "N", "Ga", "N", "Ga", "N", "Ga", "N", "Ga", "N", "Ga", "N", "Ga", "N", "Ga", "N", "Ga", "N", "Ga", "N", "Ga", "N", "Ga", "N", "Ga", "N", "Ga", "N", "Ga", "N", "Ga", "N", "Ga", "N", "Ga", "N", "Ga", "N", "Ga", "N", "Ga", "N", "Ga", "N", "Ga", "N", "Ga", "N", "Ga", "N"], "positions_A": [[-0.018, 1.843, 1.314], [-0.015, 1.848, 3.212], [1.581, 0.926, 3.873], [1.557, 0.937, 0.837], [-0.017, 1.845, 6.441], [-0.126, 1.868, 8.373], [1.59, 0.908, 9.066], [1.588, 0.882, 5.846], [-1.589, 4.574, 1.331], [-1.594, 4.584, 3.274], [0.008, 3.676, 3.888], [-0.003, 3.634, 0.659], [-1.589, 4.574, 6.419], [-1.586, 4.482, 8.292], [-0.008, 3.67, 9.029], [0.013, 3.716, 5.845], [3.204, 1.845, 1.316], [3.189, 1.846, 3.267], [4.776, 0.913, 3.88], [4.811, 0.942, 0.61], [3.199, 1.841, 6.439], [3.311, 1.864, 8.378], [4.777, 0.924, 9.034], [4.775, 0.867, 5.821], [1.592, 4.599, 1.266], [1.59, 4.595, 3.22], [3.169, 3.682, 3.9], [3.188, 3.676, 0.634], [1.589, 4.595, 6.466], [1.589, 4.636, 8.384], [3.192, 3.674, 9.014], [3.169, 3.718, 5.855], [-0.018, 1.843, 11.659], [-0.015, 1.848, 13.557], [1.581, 0.926, 14.219], [1.557, 0.937, 11.183], [-1.589, 4.574, 11.677], [-1.594, 4.584, 13.62], [0.008, 3.676, 14.233], [-0.003, 3.634, 11.005], [3.204, 1.845, 11.661], [3.189, 1.846, 13.613], [4.776, 0.913, 14.225], [4.811, 0.942, 10.956], [1.592, 4.599, 11.611], [1.59, 4.595, 13.565], [3.169, 3.682, 14.245], [3.188, 3.676, 10.979], [0.0, 1.837, 16.809], [-0.0, 1.837, 18.761], [1.591, 0.919, 19.399], [1.591, 0.919, 16.171], [0.0, 1.837, 21.99], [-0.0, 1.837, 23.942], [1.591, 0.919, 24.58], [1.591, 0.919, 21.351], [0.0, 1.837, 27.171], [-0.0, 1.837, 29.123], [1.591, 0.919, 29.761], [1.591, 0.919, 26.532], [-1.591, 4.593, 16.809], [-1.591, 4.593, 18.761], [-0.0, 3.674, 19.399], [0.0, 3.674, 16.171], [-1.591, 4.593, 21.99], [-1.591, 4.593, 23.942], [-0.0, 3.674, 24.58], [0.0, 3.674, 21.351], [-1.591, 4.593, 27.171], [-1.591, 4.593, 29.123], [-0.0, 3.674, 29.761], [0.0, 3.674, 26.532], [3.182, 1.837, 16.809], [3.182, 1.837, 18.761], [4.773, 0.919, 19.399], [4.773, 0.919, 16.171], [3.182, 1.837, 21.99], [3.182, 1.837, 23.942], [4.773, 0.919, 24.58], [4.773, 0.919, 21.351], [3.182, 1.837, 27.171], [3.182, 1.837, 29.123], [4.773, 0.919, 29.761], [4.773, 0.919, 26.532], [1.591, 4.593, 16.809], [1.591, 4.593, 18.761], [3.182, 3.674, 19.399], [3.182, 3.674, 16.171], [1.591, 4.593, 21.99], [1.591, 4.593, 23.942], [3.182, 3.674, 24.58], [3.182, 3.674, 21.351], [1.591, 4.593, 27.171], [1.591, 4.593, 29.123], [3.182, 3.674, 29.761], [3.182, 3.674, 26.532]]}, "superlattice_after_relaxing": {"cell_A": [[6.364, 0.0, 0.0], [-3.182, 5.511, 0.0], [0.0, 0.0, 31.061]], "symbols": ["Al", "N", "Ga", "N", "Ga", "N", "In", "N", "Ga", "N", "Ga", "N", "Al", "N", "Ga", "N", "Ga", "N", "Ga", "N", "Ga", "N", "Al", "N", "Ga", "N", "Ga", "N", "Al", "N", "Ga", "N", "Al", "N", "Ga", "N", "Ga", "N", "Ga", "N", "Ga", "N", "Ga", "N", "Ga", "N", "Ga", "N", "Ga", "N", "Ga", "N", "Ga", "N", "Ga", "N", "Ga", "N", "Ga", "N", "Ga", "N", "Ga", "N", "Ga", "N", "Ga", "N", "Ga", "N", "Ga", "N", "Ga", "N", "Ga", "N", "Ga", "N", "Ga", "N", "Ga", "N", "Ga", "N", "Ga", "N", "Ga", "N", "Ga", "N", "Ga", "N", "Ga", "N", "Ga", "N"], "positions_A": [[0.002, 1.837, 1.293], [0.004, 1.838, 3.194], [1.586, 0.919, 3.88], [1.555, 0.938, 0.678], [-0.017, 1.842, 6.431], [-0.126, 1.866, 8.362], [1.591, 0.907, 9.054], [1.591, 0.878, 5.846], [-1.589, 4.593, 1.293], [-1.59, 4.591, 3.246], [0.007, 3.67, 3.872], [-0.001, 3.631, 0.676], [-1.587, 4.57, 6.415], [-1.585, 4.479, 8.285], [-0.005, 3.669, 9.018], [0.011, 3.713, 5.832], [3.18, 1.835, 1.295], [3.181, 1.838, 3.25], [4.781, 0.914, 3.859], [4.809, 0.94, 0.68], [3.203, 1.84, 6.429], [3.312, 1.863, 8.368], [4.778, 0.922, 9.022], [4.778, 0.867, 5.804], [1.591, 4.59, 1.286], [1.592, 4.589, 3.229], [3.178, 3.678, 3.882], [3.184, 3.672, 0.655], [1.592, 4.593, 6.447], [1.59, 4.635, 8.366], [3.191, 3.673, 9.004], [3.175, 3.715, 5.841], [-0.02, 1.843, 11.649], [-0.02, 1.847, 13.544], [1.579, 0.928, 14.201], [1.557, 0.938, 11.171], [-1.589, 4.574, 11.664], [-1.595, 4.585, 13.608], [-0.0, 3.672, 14.227], [-0.001, 3.634, 10.995], [3.206, 1.844, 11.649], [3.19, 1.845, 13.599], [4.774, 0.922, 14.23], [4.812, 0.94, 10.944], [1.591, 4.6, 11.612], [1.587, 4.598, 13.574], [3.174, 3.678, 14.235], [3.186, 3.677, 10.971], [-0.001, 1.84, 16.819], [-0.002, 1.84, 18.772], [1.589, 0.921, 19.409], [1.585, 0.924, 16.164], [-0.001, 1.839, 22.0], [0.0, 1.838, 23.953], [1.591, 0.919, 24.59], [1.59, 0.921, 21.362], [0.0, 1.837, 27.179], [0.002, 1.836, 29.13], [1.589, 0.92, 29.778], [1.592, 0.919, 26.544], [-1.594, 4.599, 16.812], [-1.593, 4.597, 18.767], [-0.003, 3.677, 19.409], [-0.0, 3.676, 16.18], [-1.592, 4.595, 22.0], [-1.591, 4.594, 23.953], [0.0, 3.676, 24.591], [-0.002, 3.676, 21.362], [-1.589, 4.594, 27.183], [-1.587, 4.595, 29.14], [0.0, 3.669, 29.779], [0.001, 3.675, 26.544], [3.176, 1.839, 16.814], [3.179, 1.839, 18.768], [4.77, 0.922, 19.409], [4.772, 0.921, 16.182], [3.181, 1.84, 22.0], [3.182, 1.839, 23.953], [4.773, 0.919, 24.59], [4.772, 0.921, 21.363], [3.183, 1.835, 27.184], [3.182, 1.833, 29.14], [4.778, 0.921, 29.783], [4.773, 0.918, 26.544], [1.587, 4.596, 16.822], [1.588, 4.596, 18.774], [3.181, 3.677, 19.407], [3.176, 3.678, 16.185], [1.59, 4.595, 22.0], [1.592, 4.594, 23.953], [3.182, 3.675, 24.593], [3.181, 3.676, 21.361], [1.591, 4.594, 27.186], [1.59, 4.594, 29.14], [3.184, 3.673, 29.769], [3.183, 3.674, 26.549]]}, "run_times": ["r²SCAN+rVV10 relaxation of a strained layer in VASP, 2 runs (4 to 32 atoms): 84 to 1,197 s each on 16 vCPUs (AMD EPYC, Intel Xeon).", "r²SCAN and HSE06 levels of a strained layer in VASP, 2 runs (4 to 32 atoms): 319 to 2,374 s each on 16 vCPUs (AMD EPYC).", "r²SCAN levels of a strained layer, without and with spin–orbit coupling, in VASP, 2 runs (4 to 32 atoms): 88 to 705 s each on 16 vCPUs (AMD EPYC).", "r²SCAN relaxation of the superlattice in VASP, 2 runs (96 atoms): 1,539 to 2,096 s each on 60 vCPUs (Intel Xeon)."]}